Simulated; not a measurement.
{"formula": "Y2Rh3Sb", "space_group": "P6_3/mmc", "property": "Bader charges", "method": {"name": "r²SCAN, with Bader's analysis of the density", "program": "our DFT code", "known_error": "In our tests on over 100 crystals, our DFT code's and VASP's mean charges of an element differed by 0.01 e in the median, and by about 0.3 e at most, in perchlorates, where our DFT code's match a calculation with all the electrons."}, "notes": ["A Bader charge is not an oxidation state: in a salt it's usually smaller, and in an alloy it also counts how the atoms share the space.", "Our own script averages the atoms' charges, and gives any maximum of the density on a bond between two like atoms of a non-metal or metalloid to those atoms.", "Electrons between the atoms, as in an electride, count as an atom's unless the density has a maximum there.", "The values leave out spin–orbit coupling."], "structure": {"cell": {"a": 5.602, "c": 8.326}, "sites": [["Y", "4f", "1/3", "2/3", 0.0625], ["Rh", "6h", 0.8269, 0.6538, 0.25], ["Sb", "2a", 0, 0, 0]], "relaxed_in": "r²SCAN", "starting_structure": "a calculated one from the Alexandria database"}, "values": {"mean_charges_e": {"Y": 1.63, "Rh": -1.03, "Sb": -0.15}, "mean_basin_volumes_Å3": {"Y": 15.1, "Rh": 20.7, "Sb": 20.9}}, "ground_state": {"method": "r²SCAN", "program": "our DFT code", "energy_above_hull_meV_per_atom": 36, "magnetic_order": "none"}, "run_times": {"this_property": ["Our DFT code, r²SCAN single point with Bader charges (12 atoms, 486 k-points): 31 s on 4 vCPUs (AMD EPYC)."]}}